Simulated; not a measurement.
{"formula": "LaYbZn2", "space_group": "Fm-3m", "property": "orbital make-up of the electronic states", "method": {"name": "r²SCAN, with Löwdin's projections of the states", "program": "our DFT code", "known_error": "In our tests on 61 crystals, our DFT code and VASP agreed within 0.05 eV on a centre and 1 point on a share nine times in ten, but another choice of orbitals often changes a share by 10 to 60% of itself, and typically moves a centre by 0.1 eV, or by 0.3 for an early metal's d and 0.7 for a metal's p."}, "notes": ["Our DFT code projects the states on free atoms' orbitals, made orthogonal by Löwdin's method, and our own script averages over energy, so counts and shares are approximate.", "A shell's centre is the mean energy of the middle 80% of its filled states, over all its element's atoms, and its marks are the means around their 10% and 90% points. Its count includes its share of the bonds, so a formally empty shell has one too.", "In our tests against measurement (in arXiv:1505.05245 and arXiv:2007.11150), r²SCAN put the d states of Zn and Cd 1.6 to 3.2 eV too high.", "Energies are from the Fermi level, and states are counted down to −12 eV, or −17 for La 5d, Yb 5d and Zn 3d. A shell may have gaps between its marks, so its centre is a mean and needn't be a level. Weight in a distant band can pull a mark far out, and the centre too.", "Densities of states are of both spins, and are converged to about 5%, except beside narrow peaks and in dips. Those at the Fermi level are averaged over about 0.1 eV, so beside a steep edge they take in its tail.", "The rest of the states lies in shells that aren't named, such as most elements' outer s, or in no orbital, as between the atoms. Most metals' empty p shells aren't projected on, so their neighbours' counts and shares take in part of that weight.", "The d shells of La and Yb are wide enough to take in part of the neighbours' states, so their weight in the filled states and at the Fermi level can be too high.", "The f shell of La is empty in the free atom, so its count is mixed in from other states, and its weight in the filled states and at the Fermi level depends much on the projection.", "These states are calculated without spin–orbit coupling, which would split Yb 4f.", "The remaining notes are on the crystal's structure and ground state.", "r²SCAN binds trivalent Yb too weakly, by about 0.6 eV for each Yb atom beyond its usual error, and divalent YbCl₂ by 0.4, in our tests against measurement. It also puts Yb's filled 4f levels too high, which narrows the gap of a compound of divalent Yb or closes it."], "caution": "The crystal's structure or ground state is in some doubt; see the notes after the results.", "structure": {"cell": {"a": 7.338}, "sites": [["La", "4a", 0, 0, 0], ["Yb", "4b", 0.5, 0.5, 0.5], ["Zn", "8c", 0.25, 0.25, 0.25]], "relaxed_in": "r²SCAN", "starting_structure": "a calculated one from the Alexandria database"}, "values": {"filled_shells": {"La 5d": {"electrons_per_atom": 2.8, "centre_eV": -1.77, "lower_mark_eV": -4.5, "upper_mark_eV": -0.3}, "La 4f": {"electrons_per_atom": 0.2, "centre_eV": -0.84, "lower_mark_eV": -3.8, "upper_mark_eV": -0.1}, "Yb 5d": {"electrons_per_atom": 2.0, "centre_eV": -2.18, "lower_mark_eV": -4.7, "upper_mark_eV": -0.3}, "Yb 4f": {"electrons_per_atom": 13.8, "centre_eV": -0.37, "lower_mark_eV": -0.5, "upper_mark_eV": -0.3}, "Zn 3d": {"electrons_per_atom": 9.9, "centre_eV": -7.26, "lower_mark_eV": -7.3, "upper_mark_eV": -7.2}}, "states_at_the_fermi_level_per_eV_per_atom": 0.83, "mean_states_per_eV_per_atom_in_ranges_from_the_fermi_level": {"−1.5 to 0 eV": 2.93, "−0.3 to 0 eV": 1.77, "0 to 0.3 eV": 0.79, "0 to 1.5 eV": 0.67}, "shares_at_the_fermi_level_percent": {"La 5d": 30, "Yb 4f": 26, "Yb 5d": 17, "La 4f": 4, "Zn 3d": 1, "the rest": 22}, "states_at_the_fermi_level_per_eV_per_atom_of_its_element": {"La 5d": 1.0, "La 4f": 0.13, "Yb 5d": 0.57, "Yb 4f": 0.88, "Zn 3d": 0.009}}, "ground_state": {"method": "r²SCAN", "program": "our DFT code", "energy_above_hull_meV_per_atom": 0, "magnetic_order": "none"}, "notes_on_the_results": {"notes": ["Within 1.5 eV of the Fermi level the density of states, per eV and atom and averaged over about 0.1 eV, is highest (15.27) at −0.35 eV. It stays above half of that from −0.47 to −0.28 eV. Within 1.5 eV of the Fermi level it is lowest (0.32) at +1.20 eV.", "The remaining notes are on the crystal's structure and ground state.", "Spin–orbit coupling takes the ground state's density of states at the Fermi level from 0.83 to 1.27 per eV per atom. So large a change may come from a sharp peak, and is then unreliable."]}, "run_times": {"this_property": ["Our DFT code, r²SCAN single point with density of states (4 atoms, 9×9×9 k-mesh, 16×16×16 k-mesh for the density of states): 28 s on 4 vCPUs (Intel Xeon)."]}}